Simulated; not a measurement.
{"formula": "Fe4Pd2Pt3", "space_group": "C2/m", "property": "magnetic moments under pressure", "method": {"name": "r²SCAN, from cells of slightly less and more volume with the shape and atoms relaxed, at 0 K", "program": "dft", "known_error": "In our tests of r²SCAN on three strongly magnetic metals, the net moment's fall with pressure was within 12% of the measured one in two of them, but three times too small in YFe₂, and in 29 crystals whose d ln m/d ln V was 1 or more, another meta-GGA found no magnetic order in half, and typically differed by a factor of two in the rest."}, "notes": ["The values leave out spin–orbit coupling.", "The remaining notes are on the crystal's structure and ground state.", "r²SCAN puts the magnetic metals Cr, Fe and Co too low in energy beside many of their compounds, so one that has been made can seem unstable, most of all where that element is among its competing phases.", "r²SCAN can give a metal moments that are too large, or that the real one lacks, and can choose the wrong order."], "structure": {"cell": {"a": 8.416, "b": 3.902, "c": 7.977, "beta": 104.99}, "sites": [["Fe", "4i", 0.0078, 0, 0.3413], ["Fe", "4i", 0.3307, 0, 0.1051], ["Pd", "4i", 0.3365, 0, 0.7814], ["Pt", "2a", 0, 0, 0], ["Pt", "4i", 0.3353, 0, 0.4297]], "relaxed_in": "r²SCAN", "starting_structure": "a calculated one from the Alexandria database"}, "values": {"log_moment_slope_with_log_volume": 0.23, "hydrostatic_bulk_modulus_GPa": 195}, "ground_state": {"method": "r²SCAN", "program": "dft", "energy_above_hull_meV_per_atom": 31, "magnetic_order": "ferromagnetic"}, "notes_on_the_results": {"notes": ["With 2% less and more volume (steps of 0.02 in ln V), and the shape and atoms relaxed, in the same magnetic order, the pressure changes by +4.07 and −3.72 GPa, which is a bulk modulus of 195 GPa. Each 1% of volume changes a by 0.24%, b by 0.46% and c by 0.22%, and the angles too.", "The integral of the spin density's size, which is 1.77 μB per atom, changes by −0.47% when squeezed and by +0.46% when stretched, so d ln m/d ln V is 0.23. The net moment changes by −0.052 and +0.049 μB per formula unit."]}, "run_times": {"this_property": ["r²SCAN relaxation in a fixed cell, 9 runs (9 atoms, 768 k-points, spin-polarised): from 25 s (2 steps) to 2.2 min (5 steps) on 16 vCPUs, summing to 12 min."]}}